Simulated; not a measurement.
{"series": "CH2CCH2* → CH2C* + CH2*, on the clean faces of conductors", "what_changes": "the face", "about": "These values are gathered from the members' own records, and the series may have further members that aren't given here. A pair of members is compared in the methods that have both. The methods disagree on it if two put it in opposite orders, each by more than any stated margin, and it's otherwise too close to tell if one is within that margin. Signs are counted likewise. A percentage is null where the mean size is within the margin. Agreement between methods doesn't show that they're right.", "quantities": [{"quantity": "the reaction's energy, in eV", "methods_and_checks": ["Plane-wave PAW DFT. rev-vdW-DF2 made the structures and vibrations, from starts that learned potentials proposed, and r²SCAN+rVV10, optB88-vdW and RPBE are single points on those structures. optB88-vdW is close kin to rev-vdW-DF2, so their agreement shows little, and RPBE has no dispersion, so it binds large fragments too weakly. A star marks what is adsorbed. Each fragment is alone in its cell on a clean face, where a film that grows is crowded and rough. Energies are electronic, with no zero-point energy unless they say so. Against 9 binding energies of H, O and small molecules on Ru, Rh and Ir, derived from measurements, the mean absolute error was 0.33 eV (29% of the mean size) in rev-vdW-DF2, 0.49 (43%) in r²SCAN+rVV10, 0.33 (29%) in optB88-vdW and 0.29 (25%) in RPBE. In rev-vdW-DF2, all of them were too strong. RPBE's error is mostly that of NH₃ and two alkanes, which it binds too weakly or not at all. In rev-vdW-DF2, 7 differences between them of over 0.2 eV (0.61 on average) were 25% off, and 100% had the right sign. So rev-vdW-DF2 missed our pass mark (0.2 eV and 25%, with differences under 50% off and 85% right in sign). Trends between faces are barely tested. No measured case had a halogen, a precursor or a large ligand, or was on Mo or a compound."], "members": [{"member": "Cu(111)", "rev-vdW-DF2": 1.07, "r²SCAN+rVV10": 0.96, "optB88-vdW": 1.1, "RPBE": 1.06}, {"member": "IrSi(011)", "rev-vdW-DF2": 0.4, "r²SCAN+rVV10": 0.49, "optB88-vdW": 0.36, "RPBE": 0.31}, {"member": "tetragonal WSi₂(112)", "note": "CH2* moves distant atoms of the slab by up to 0.41 Å, so its energy may include a change of the face itself. CH2C* moves distant atoms of the slab by up to 0.43 Å, so its energy may include a change of the face itself.", "rev-vdW-DF2": -0.09, "r²SCAN+rVV10": -0.21, "optB88-vdW": -0.08, "RPBE": 0.15}, {"member": "δ-Ni₂Si(100)", "rev-vdW-DF2": 0.41, "r²SCAN+rVV10": 0.27, "optB88-vdW": 0.42, "RPBE": 0.47}], "agreement": {"margin": 0.05, "all methods but RPBE": {"on_each_member's_sign": {"agree": 4, "disagree": 0}, "on_each_pair's_order": {"agree": 5, "disagree": 1}}, "all methods": {"on_each_member's_sign": {"agree": 3, "disagree": 1}, "on_each_pair's_order": {"agree": 5, "disagree": 1}}, "r²SCAN+rVV10 against rev-vdW-DF2": {"on_each_member's_sign": {"agree": 4, "disagree": 0}, "on_each_pair's_order": {"agree": 5, "disagree": 0, "too_close_to_tell": 1}, "mean_difference": -0.07, "mean_absolute_difference_as_percent_of_the_mean_size": 23.4, "mean_absolute_difference_in_changes_between_members_as_percent_of_their_mean_size": 20.1}, "optB88-vdW against rev-vdW-DF2": {"on_each_member's_sign": {"agree": 4, "disagree": 0}, "on_each_pair's_order": {"agree": 5, "disagree": 0, "too_close_to_tell": 1}, "mean_difference": 0.0025, "mean_absolute_difference_as_percent_of_the_mean_size": 4.6, "mean_absolute_difference_in_changes_between_members_as_percent_of_their_mean_size": 6.0}, "RPBE against rev-vdW-DF2": {"on_each_member's_sign": {"agree": 3, "disagree": 1}, "on_each_pair's_order": {"agree": 5, "disagree": 0, "too_close_to_tell": 1}, "mean_difference": 0.05, "mean_absolute_difference_as_percent_of_the_mean_size": 20.3, "mean_absolute_difference_in_changes_between_members_as_percent_of_their_mean_size": 30.4}}}, {"quantity": "the barrier, as the rise from the reactants to the highest of them, the top and the products, in eV", "methods_and_checks": ["Plane-wave PAW DFT. rev-vdW-DF2 made the structures and vibrations, from starts that learned potentials proposed, and r²SCAN+rVV10, optB88-vdW and RPBE are single points on those structures. optB88-vdW is close kin to rev-vdW-DF2, so their agreement shows little, and RPBE has no dispersion, so it binds large fragments too weakly. A star marks what is adsorbed. Each fragment is alone in its cell on a clean face, where a film that grows is crowded and rough. Energies are electronic, with no zero-point energy unless they say so. Against 15 barriers of small molecules on Ru, Rh, Ir and NiAl, derived from measurements (three are those of functionals that match molecular beams, one of them RPBE), the mean absolute error was 0.41 eV (46% of the mean size) in rev-vdW-DF2, 0.50 (55%) in r²SCAN+rVV10, 0.35 (39%) in optB88-vdW and 0.16 (18%) in RPBE. On average rev-vdW-DF2 put the 7 from the gas 0.56 eV (77%) too low, the 5 splittings on the surface 0.29 eV (31%) too low and the 3 recombinations 0.28 eV (22%) too high. In rev-vdW-DF2, 29 differences between them of over 0.2 eV (0.87 on average) were 58% off, and 86% had the right sign. So rev-vdW-DF2 missed our pass mark (0.2 eV and 25%, with differences under 50% off and 85% right in sign). RPBE met it. Trends between faces are barely tested. No measured case had a halogen, a precursor or a large ligand, or was on Mo or a silicide."], "members": [{"member": "Cu(111)", "rev-vdW-DF2": 1.29, "r²SCAN+rVV10": 1.24, "optB88-vdW": 1.33, "RPBE": 1.33}, {"member": "IrSi(011)", "rev-vdW-DF2": 1.0, "r²SCAN+rVV10": 1.23, "optB88-vdW": 0.97, "RPBE": 0.95}, {"member": "tetragonal WSi₂(112)", "note": "CH2* moves distant atoms of the slab by up to 0.41 Å, so its energy may include a change of the face itself. CH2C* moves distant atoms of the slab by up to 0.43 Å, so its energy may include a change of the face itself. The top moves distant atoms of the slab by up to 0.47 Å, so its energy may include a change of the face itself.", "rev-vdW-DF2": 0.67, "r²SCAN+rVV10": 0.58, "optB88-vdW": 0.71, "RPBE": 0.88}, {"member": "δ-Ni₂Si(100)", "rev-vdW-DF2": 1.0, "r²SCAN+rVV10": 0.97, "optB88-vdW": 0.95, "RPBE": 1.06}], "agreement": {"margin": 0.05, "all methods but RPBE": {"on_each_member's_sign": {"agree": 4, "disagree": 0}, "on_each_pair's_order": {"agree": 4, "disagree": 0, "too_close_to_tell": 2}}, "all methods": {"on_each_member's_sign": {"agree": 4, "disagree": 0}, "on_each_pair's_order": {"agree": 4, "disagree": 1, "too_close_to_tell": 1}}, "r²SCAN+rVV10 against rev-vdW-DF2": {"on_each_member's_sign": {"agree": 4, "disagree": 0}, "on_each_pair's_order": {"agree": 4, "disagree": 0, "too_close_to_tell": 2}, "mean_difference": 0.015, "mean_absolute_difference_as_percent_of_the_mean_size": 10.1, "mean_absolute_difference_in_changes_between_members_as_percent_of_their_mean_size": 52.7}, "optB88-vdW against rev-vdW-DF2": {"on_each_member's_sign": {"agree": 4, "disagree": 0}, "on_each_pair's_order": {"agree": 5, "disagree": 0, "too_close_to_tell": 1}, "mean_difference": 0.0, "mean_absolute_difference_as_percent_of_the_mean_size": 4.0, "mean_absolute_difference_in_changes_between_members_as_percent_of_their_mean_size": 18.3}, "RPBE against rev-vdW-DF2": {"on_each_member's_sign": {"agree": 4, "disagree": 0}, "on_each_pair's_order": {"agree": 5, "disagree": 0, "too_close_to_tell": 1}, "mean_difference": 0.065, "mean_absolute_difference_as_percent_of_the_mean_size": 9.1, "mean_absolute_difference_in_changes_between_members_as_percent_of_their_mean_size": 43.0}}}]}